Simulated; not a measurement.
{"series": "Ions by the loss of OMe from M(OMe)3, in the gas", "what_changes": "the central atom, M", "about": "These values are gathered from the members' own records, and the series may have further members that aren't given here. A pair of members is compared in the methods that have both. The methods disagree on it if two put it in opposite orders, each by more than any stated margin, and it's otherwise too close to tell if one is within that margin. Signs are counted likewise. A percentage is null where the mean size is within the margin. Agreement between methods doesn't show that they're right.", "quantities": [{"quantity": "the threshold at 0 K of dissociative attachment, with the electron on what is lost, in eV", "methods_and_checks": ["A threshold is the least energy that an electron has to bring for the parts at rest, with no barrier or resonance calculated, and a negative one means that the step gives out energy. Single points in PySCF, in a triple-zeta basis with diffuse functions (quadruple zeta for CCSD(T)), on ωB97X-D3(BJ) structures, with a shared spin–orbit shift and, unless the value is vertical, zero-point energy. A member may never have been made. Each ion has the lowest form that any start reached. Other isomers weren't searched for, and may lie lower. Thresholds of attachment aren't checked against measurements."], "members": [{"member": "e⁻ + Sc(OMe)3 → Sc(OMe)2 + OCH3⁻", "ωB97M-V": 3.37, "PBE0-D3(BJ)": 3.28, "r²SCAN-D4": 3.29, "B2GP-PLYP-D3(BJ)": 3.42, "CCSD(T)": 3.48}, {"member": "e⁻ + Y(OMe)3 → Y(OMe)2 + OCH3⁻", "ωB97M-V": 3.29, "PBE0-D3(BJ)": 3.1, "r²SCAN-D4": 3.1, "B2GP-PLYP-D3(BJ)": 3.22, "CCSD(T)": 3.26}, {"member": "e⁻ + La(OMe)3 → La(OMe)2 + OCH3⁻", "ωB97M-V": 3.2, "PBE0-D3(BJ)": 3.01, "r²SCAN-D4": 2.98, "B2GP-PLYP-D3(BJ)": 3.1, "CCSD(T)": 3.11}, {"member": "e⁻ + Ti(OMe)3 → Ti(OMe)2 + OCH3⁻", "ωB97M-V": 3.08, "PBE0-D3(BJ)": 3.07, "r²SCAN-D4": 3.17, "B2GP-PLYP-D3(BJ)": 3.15, "CCSD(T)": 3.29}, {"member": "e⁻ + Zr(OMe)3 → Zr(OMe)2 + OCH3⁻", "note": "The methods disagree on the spin of Zr(OMe)2: the triplet is lower in PBE0-D3(BJ) and r²SCAN-D4, by up to 0.05 eV. The relaxed Zr(OMe)2 is taken as the singlet in every method. In ωB97M-V, Zr(OMe)2 is a mixture of spins (⟨S²⟩ is 0.52, against 0.00 for a pure singlet), and no energy is corrected for that.", "ωB97M-V": 3.62, "PBE0-D3(BJ)": 3.65, "r²SCAN-D4": 3.65, "B2GP-PLYP-D3(BJ)": 3.77, "CCSD(T)": 3.69}, {"member": "e⁻ + Hf(OMe)3 → Hf(OMe)2 + OCH3⁻", "ωB97M-V": 3.25, "PBE0-D3(BJ)": 3.47, "r²SCAN-D4": 3.8, "B2GP-PLYP-D3(BJ)": 3.38, "CCSD(T)": 3.27}, {"member": "e⁻ + V(OMe)3 → V(OMe)2 + OCH3⁻", "ωB97M-V": 1.86, "PBE0-D3(BJ)": 1.85, "r²SCAN-D4": 2.03, "B2GP-PLYP-D3(BJ)": 1.89, "CCSD(T)": 2.01}, {"member": "e⁻ + Nb(OMe)3 → Nb(OMe)2 + OCH3⁻", "ωB97M-V": 2.69, "PBE0-D3(BJ)": 2.39, "r²SCAN-D4": 2.37, "B2GP-PLYP-D3(BJ)": 2.71, "CCSD(T)": 2.74}, {"member": "e⁻ + Ta(OMe)3 → Ta(OMe)2 + OCH3⁻", "note": "The methods disagree on the spin of Ta(OMe)2: the quartet is lower in PBE0-D3(BJ), by up to 0.07 eV. The relaxed Ta(OMe)2 is taken as the doublet in every method.", "ωB97M-V": 3.23, "PBE0-D3(BJ)": 3.33, "r²SCAN-D4": 3.2, "B2GP-PLYP-D3(BJ)": 3.37, "CCSD(T)": 3.32}, {"member": "e⁻ + Mo(OMe)3 → Mo(OMe)2 + OCH3⁻", "note": "The methods disagree on the spin of Mo(OMe)2: the quintet is lower in PBE0-D3(BJ) and r²SCAN-D4, by up to 0.38 eV. The relaxed Mo(OMe)2 is taken as the triplet in every method.", "ωB97M-V": 2.36, "PBE0-D3(BJ)": 2.74, "r²SCAN-D4": 2.82, "B2GP-PLYP-D3(BJ)": 2.46, "CCSD(T)": 2.43}, {"member": "e⁻ + W(OMe)3 → W(OMe)2 + OCH3⁻", "note": "The methods disagree on the spin of W(OMe)2: the singlet is lower in r²SCAN-D4, by up to 0.12 eV. The relaxed W(OMe)2 is taken as the triplet in every method.", "ωB97M-V": 2.01, "PBE0-D3(BJ)": 2.18, "r²SCAN-D4": 2.43, "B2GP-PLYP-D3(BJ)": 2.18, "CCSD(T)": 2.1}, {"member": "e⁻ + Ru(OMe)3 → Ru(OMe)2 + OCH3⁻", "ωB97M-V": 1.29, "PBE0-D3(BJ)": 1.28, "r²SCAN-D4": 1.5, "B2GP-PLYP-D3(BJ)": 1.41, "CCSD(T)": 1.36}, {"member": "e⁻ + Rh(OMe)3 → Rh(OMe)2 + OCH3⁻", "note": "Rh(OMe)2 has 2 further Rh–C contacts at a bonding distance (2.25 Å) and 2 further Rh–H contacts at a bonding distance (1.78 Å).", "ωB97M-V": 0.56, "PBE0-D3(BJ)": 0.72, "r²SCAN-D4": 0.98, "B2GP-PLYP-D3(BJ)": 0.98, "CCSD(T)": 0.84}, {"member": "e⁻ + Ir(OMe)3 → Ir(OMe)2 + OCH3⁻", "note": "The quartet of Ir(OMe)2 lies too close to its doublet to be sure of its spin.", "ωB97M-V": 1.21, "PBE0-D3(BJ)": 1.32, "r²SCAN-D4": 1.42, "B2GP-PLYP-D3(BJ)": 1.33, "CCSD(T)": 1.26}, {"member": "e⁻ + B(OMe)3 → B(OMe)2 + OCH3⁻", "ωB97M-V": 4.33, "PBE0-D3(BJ)": 4.11, "r²SCAN-D4": 4.01, "B2GP-PLYP-D3(BJ)": 4.22, "CCSD(T)": 4.29}, {"member": "e⁻ + Al(OMe)3 → Al(OMe)2 + OCH3⁻", "ωB97M-V": 3.47, "PBE0-D3(BJ)": 3.21, "r²SCAN-D4": 3.19, "B2GP-PLYP-D3(BJ)": 3.39, "CCSD(T)": 3.43}, {"member": "e⁻ + Ga(OMe)3 → Ga(OMe)2 + OCH3⁻", "ωB97M-V": 2.18, "PBE0-D3(BJ)": 2.08, "r²SCAN-D4": 2.01, "B2GP-PLYP-D3(BJ)": 2.26, "CCSD(T)": 2.35}, {"member": "e⁻ + In(OMe)3 → In(OMe)2 + OCH3⁻", "ωB97M-V": 1.33, "PBE0-D3(BJ)": 1.19, "r²SCAN-D4": 1.11, "B2GP-PLYP-D3(BJ)": 1.33, "CCSD(T)": 1.43}, {"member": "e⁻ + Si(OMe)3 → Si(OMe)2 + OCH3⁻", "ωB97M-V": 1.14, "PBE0-D3(BJ)": 1.39, "r²SCAN-D4": 1.5, "B2GP-PLYP-D3(BJ)": 1.34, "CCSD(T)": 1.29}, {"member": "e⁻ + Ge(OMe)3 → Ge(OMe)2 + OCH3⁻", "ωB97M-V": -0.08, "PBE0-D3(BJ)": 0.06, "r²SCAN-D4": 0.12, "B2GP-PLYP-D3(BJ)": 0.02, "CCSD(T)": 0.01}, {"member": "e⁻ + Sn(OMe)3 → Sn(OMe)2 + OCH3⁻", "ωB97M-V": -0.32, "PBE0-D3(BJ)": -0.25, "r²SCAN-D4": -0.15, "B2GP-PLYP-D3(BJ)": -0.35, "CCSD(T)": -0.31}, {"member": "e⁻ + P(OMe)3 → P(OMe)2 + OCH3⁻", "ωB97M-V": 2.48, "PBE0-D3(BJ)": 2.33, "r²SCAN-D4": 2.27, "B2GP-PLYP-D3(BJ)": 2.4, "CCSD(T)": 2.48}, {"member": "e⁻ + As(OMe)3 → As(OMe)2 + OCH3⁻", "ωB97M-V": 1.8, "PBE0-D3(BJ)": 1.74, "r²SCAN-D4": 1.71, "B2GP-PLYP-D3(BJ)": 1.81, "CCSD(T)": 1.89}, {"member": "e⁻ + Sb(OMe)3 → Sb(OMe)2 + OCH3⁻", "ωB97M-V": 1.72, "PBE0-D3(BJ)": 1.67, "r²SCAN-D4": 1.64, "B2GP-PLYP-D3(BJ)": 1.75, "CCSD(T)": 1.82}, {"member": "e⁻ + Bi(OMe)3 → Bi(OMe)2 + OCH3⁻", "ωB97M-V": 1.26, "PBE0-D3(BJ)": 1.24, "r²SCAN-D4": 1.22, "B2GP-PLYP-D3(BJ)": 1.3, "CCSD(T)": 1.32}], "agreement": {"margin": 0.05, "all methods": {"on_each_member's_sign": {"agree": 24, "disagree": 1}, "on_each_pair's_order": {"agree": 268, "disagree": 21, "too_close_to_tell": 11}}, "PBE0-D3(BJ) against ωB97M-V": {"on_each_member's_sign": {"agree": 24, "disagree": 1}, "on_each_pair's_order": {"agree": 275, "disagree": 14, "too_close_to_tell": 11}, "mean_difference": -0.0068, "mean_absolute_difference_as_percent_of_the_mean_size": 6.2, "mean_absolute_difference_in_changes_between_members_as_percent_of_their_mean_size": 14.4}, "r²SCAN-D4 against ωB97M-V": {"on_each_member's_sign": {"agree": 24, "disagree": 1}, "on_each_pair's_order": {"agree": 271, "disagree": 17, "too_close_to_tell": 12}, "mean_difference": 0.0416, "mean_absolute_difference_as_percent_of_the_mean_size": 10.0, "mean_absolute_difference_in_changes_between_members_as_percent_of_their_mean_size": 22.1}, "B2GP-PLYP-D3(BJ) against ωB97M-V": {"on_each_member's_sign": {"agree": 24, "disagree": 0, "too_close_to_tell": 1}, "on_each_pair's_order": {"agree": 280, "disagree": 2, "too_close_to_tell": 18}, "mean_difference": 0.0604, "mean_absolute_difference_as_percent_of_the_mean_size": 4.4, "mean_absolute_difference_in_changes_between_members_as_percent_of_their_mean_size": 9.2}, "CCSD(T) against ωB97M-V": {"on_each_member's_sign": {"agree": 24, "disagree": 0, "too_close_to_tell": 1}, "on_each_pair's_order": {"agree": 284, "disagree": 2, "too_close_to_tell": 14}, "mean_difference": 0.0732, "mean_absolute_difference_as_percent_of_the_mean_size": 4.0, "mean_absolute_difference_in_changes_between_members_as_percent_of_their_mean_size": 6.7}}}, {"quantity": "the threshold at 0 K of dissociative ionisation, in eV", "methods_and_checks": ["A threshold is the least energy that an electron has to bring for the parts at rest, with no barrier or resonance calculated, and a negative one means that the step gives out energy. Single points in PySCF, in a triple-zeta basis with diffuse functions (quadruple zeta for CCSD(T)), on ωB97X-D3(BJ) structures, with a shared spin–orbit shift and, unless the value is vertical, zero-point energy. A member may never have been made. Each ion has the lowest form that any start reached. Other isomers weren't searched for, and may lie lower. The check that follows covers only the members that are marked as within it. On 16 measured thresholds of dissociative ionisation (of halomethanes, three hydrides and three carbonyls), ωB97M-V is off by a mean of 0.25 eV (2.1%), which passes the limit of 3% that was set beforehand, as do its trends."], "members": [{"member": "e⁻ + Sc(OMe)3 → Sc(OMe)2⁺ + OCH3 + 2 e⁻", "ωB97M-V": 10.51, "PBE0-D3(BJ)": 10.36, "r²SCAN-D4": 10.27, "B2GP-PLYP-D3(BJ)": 10.63, "CCSD(T)": 10.77}, {"member": "e⁻ + Y(OMe)3 → Y(OMe)2⁺ + OCH3 + 2 e⁻", "ωB97M-V": 10.15, "PBE0-D3(BJ)": 9.95, "r²SCAN-D4": 9.9, "B2GP-PLYP-D3(BJ)": 10.18, "CCSD(T)": 10.31}, {"member": "e⁻ + La(OMe)3 → La(OMe)2⁺ + OCH3 + 2 e⁻", "ωB97M-V": 9.37, "PBE0-D3(BJ)": 9.21, "r²SCAN-D4": 9.15, "B2GP-PLYP-D3(BJ)": 9.41, "CCSD(T)": 9.44}, {"member": "e⁻ + Ti(OMe)3 → Ti(OMe)2⁺ + OCH3 + 2 e⁻", "ωB97M-V": 10.89, "PBE0-D3(BJ)": 10.82, "r²SCAN-D4": 10.89, "B2GP-PLYP-D3(BJ)": 10.98, "CCSD(T)": 11.21}, {"member": "e⁻ + Zr(OMe)3 → Zr(OMe)2⁺ + OCH3 + 2 e⁻", "ωB97M-V": 10.86, "PBE0-D3(BJ)": 10.71, "r²SCAN-D4": 10.68, "B2GP-PLYP-D3(BJ)": 10.93, "CCSD(T)": 11.04}, {"member": "e⁻ + Hf(OMe)3 → Hf(OMe)2⁺ + OCH3 + 2 e⁻", "ωB97M-V": 11.03, "PBE0-D3(BJ)": 10.85, "r²SCAN-D4": 10.92, "B2GP-PLYP-D3(BJ)": 11.03, "CCSD(T)": 11.16}, {"member": "e⁻ + V(OMe)3 → V(OMe)2⁺ + OCH3 + 2 e⁻", "ωB97M-V": 10.42, "PBE0-D3(BJ)": 10.34, "r²SCAN-D4": 10.58, "B2GP-PLYP-D3(BJ)": 10.41, "CCSD(T)": 10.67}, {"member": "e⁻ + Nb(OMe)3 → Nb(OMe)2⁺ + OCH3 + 2 e⁻", "ωB97M-V": 10.74, "PBE0-D3(BJ)": 10.52, "r²SCAN-D4": 10.73, "B2GP-PLYP-D3(BJ)": 10.87, "CCSD(T)": 11.08}, {"member": "e⁻ + Ta(OMe)3 → Ta(OMe)2⁺ + OCH3 + 2 e⁻", "note": "The methods disagree on the spin of Ta(OMe)2⁺: the singlet is lower in ωB97M-V, by up to 0.07 eV. The relaxed Ta(OMe)2⁺ is taken as the triplet in every method.", "ωB97M-V": 11.4, "PBE0-D3(BJ)": 11.09, "r²SCAN-D4": 11.02, "B2GP-PLYP-D3(BJ)": 11.42, "CCSD(T)": 11.53}, {"member": "e⁻ + W(OMe)3 → W(OMe)2⁺ + OCH3 + 2 e⁻", "ωB97M-V": 10.24, "PBE0-D3(BJ)": 9.9, "r²SCAN-D4": 9.94, "B2GP-PLYP-D3(BJ)": 10.19, "CCSD(T)": 10.16}, {"member": "e⁻ + Ru(OMe)3 → Ru(OMe)2⁺ + OCH3 + 2 e⁻", "note": "The methods disagree on the spin of Ru(OMe)2⁺: the quartet is lower in r²SCAN-D4, by up to 0.07 eV. The relaxed Ru(OMe)2⁺ is taken as the doublet in every method.", "ωB97M-V": 10.45, "PBE0-D3(BJ)": 10.42, "r²SCAN-D4": 10.52, "B2GP-PLYP-D3(BJ)": 10.33, "CCSD(T)": 10.44}, {"member": "e⁻ + Rh(OMe)3 → Rh(OMe)2⁺ (rearranged) + OCH3 + 2 e⁻", "note": "Rh(OMe)2⁺ has 2 stretched or broken C–H bonds (2.49, 3.03 Å). So this value isn't comparable with an intact ion's.", "ωB97M-V": 9.01, "PBE0-D3(BJ)": 9.31, "r²SCAN-D4": 9.48, "B2GP-PLYP-D3(BJ)": 9.33, "CCSD(T)": 9.32}, {"member": "e⁻ + Ir(OMe)3 → Ir(OMe)2⁺ + OCH3 + 2 e⁻", "ωB97M-V": 10.14, "PBE0-D3(BJ)": 10.05, "r²SCAN-D4": 10.05, "B2GP-PLYP-D3(BJ)": 9.96, "CCSD(T)": 10.08}, {"member": "e⁻ + B(OMe)3 → B(OMe)2⁺ + OCH3 + 2 e⁻", "ωB97M-V": 11.66, "PBE0-D3(BJ)": 11.6, "r²SCAN-D4": 11.59, "B2GP-PLYP-D3(BJ)": 11.65, "CCSD(T)": 11.86}, {"member": "e⁻ + Al(OMe)3 → Al(OMe)2⁺ + OCH3 + 2 e⁻", "ωB97M-V": 11.64, "PBE0-D3(BJ)": 11.54, "r²SCAN-D4": 11.56, "B2GP-PLYP-D3(BJ)": 11.65, "CCSD(T)": 11.77}, {"member": "e⁻ + Ga(OMe)3 → Ga(OMe)2⁺ + OCH3 + 2 e⁻", "ωB97M-V": 11.04, "PBE0-D3(BJ)": 10.89, "r²SCAN-D4": 10.92, "B2GP-PLYP-D3(BJ)": 11.06, "CCSD(T)": 11.24}, {"member": "e⁻ + In(OMe)3 → In(OMe)2⁺ + OCH3 + 2 e⁻", "ωB97M-V": 10.22, "PBE0-D3(BJ)": 10.01, "r²SCAN-D4": 10.01, "B2GP-PLYP-D3(BJ)": 10.2, "CCSD(T)": 10.36}, {"member": "e⁻ + Si(OMe)3 → Si(OMe)2⁺ + OCH3 + 2 e⁻", "ωB97M-V": 11.2, "PBE0-D3(BJ)": 11.18, "r²SCAN-D4": 11.16, "B2GP-PLYP-D3(BJ)": 11.27, "CCSD(T)": 11.43}, {"member": "e⁻ + Ge(OMe)3 → Ge(OMe)2⁺ (rearranged) + OCH3 + 2 e⁻", "note": "Ge(OMe)2⁺ has 1 stretched or broken C–H bond (2.29 Å) and 1 new O–H contact at a bonding distance (0.98 Å). So this value isn't comparable with an intact ion's.", "ωB97M-V": 10.26, "PBE0-D3(BJ)": 10.23, "r²SCAN-D4": 10.33, "B2GP-PLYP-D3(BJ)": 10.43, "CCSD(T)": 10.56}, {"member": "e⁻ + Sn(OMe)3 → Sn(OMe)2⁺ (rearranged) + OCH3 + 2 e⁻", "note": "Sn(OMe)2⁺ has 1 stretched or broken C–H bond (2.16 Å) and 1 new O–H contact at a bonding distance (0.98 Å). So this value isn't comparable with an intact ion's.", "ωB97M-V": 9.49, "PBE0-D3(BJ)": 9.38, "r²SCAN-D4": 9.5, "B2GP-PLYP-D3(BJ)": 9.49, "CCSD(T)": 9.68}, {"member": "e⁻ + P(OMe)3 → P(OMe)2⁺ + OCH3 + 2 e⁻", "ωB97M-V": 10.3, "PBE0-D3(BJ)": 10.28, "r²SCAN-D4": 10.21, "B2GP-PLYP-D3(BJ)": 10.3, "CCSD(T)": 10.45}, {"member": "e⁻ + As(OMe)3 → As(OMe)2⁺ + OCH3 + 2 e⁻", "ωB97M-V": 10.19, "PBE0-D3(BJ)": 10.11, "r²SCAN-D4": 10.04, "B2GP-PLYP-D3(BJ)": 10.17, "CCSD(T)": 10.33}, {"member": "e⁻ + Sb(OMe)3 → Sb(OMe)2⁺ + OCH3 + 2 e⁻", "ωB97M-V": 10.2, "PBE0-D3(BJ)": 10.05, "r²SCAN-D4": 10.0, "B2GP-PLYP-D3(BJ)": 10.15, "CCSD(T)": 10.31}, {"member": "e⁻ + Bi(OMe)3 → Bi(OMe)2⁺ + OCH3 + 2 e⁻", "ωB97M-V": 9.91, "PBE0-D3(BJ)": 9.75, "r²SCAN-D4": 9.7, "B2GP-PLYP-D3(BJ)": 9.83, "CCSD(T)": 9.94}], "agreement": {"margin": 0.05, "all methods": {"on_each_member's_sign": {"agree": 24, "disagree": 0}, "on_each_pair's_order": {"agree": 242, "disagree": 10, "too_close_to_tell": 24}}, "PBE0-D3(BJ) against ωB97M-V": {"on_each_member's_sign": {"agree": 24, "disagree": 0}, "on_each_pair's_order": {"agree": 250, "disagree": 4, "too_close_to_tell": 22}, "mean_difference": -0.115, "mean_absolute_difference_as_percent_of_the_mean_size": 1.3, "mean_absolute_difference_in_changes_between_members_as_percent_of_their_mean_size": 16.3}, "r²SCAN-D4 against ωB97M-V": {"on_each_member's_sign": {"agree": 24, "disagree": 0}, "on_each_pair's_order": {"agree": 246, "disagree": 6, "too_close_to_tell": 24}, "mean_difference": -0.0904, "mean_absolute_difference_as_percent_of_the_mean_size": 1.5, "mean_absolute_difference_in_changes_between_members_as_percent_of_their_mean_size": 24.4}, "B2GP-PLYP-D3(BJ) against ωB97M-V": {"on_each_member's_sign": {"agree": 24, "disagree": 0}, "on_each_pair's_order": {"agree": 253, "disagree": 1, "too_close_to_tell": 22}, "mean_difference": 0.0229, "mean_absolute_difference_as_percent_of_the_mean_size": 0.6, "mean_absolute_difference_in_changes_between_members_as_percent_of_their_mean_size": 14.0}, "CCSD(T) against ωB97M-V": {"on_each_member's_sign": {"agree": 24, "disagree": 0}, "on_each_pair's_order": {"agree": 252, "disagree": 2, "too_close_to_tell": 22}, "mean_difference": 0.159, "mean_absolute_difference_as_percent_of_the_mean_size": 1.6, "mean_absolute_difference_in_changes_between_members_as_percent_of_their_mean_size": 16.9}}}, {"quantity": "the threshold at 0 K of dissociative attachment, with the electron on what remains, in eV", "methods_and_checks": ["A threshold is the least energy that an electron has to bring for the parts at rest, with no barrier or resonance calculated, and a negative one means that the step gives out energy. Single points in PySCF, in a triple-zeta basis with diffuse functions (quadruple zeta for CCSD(T)), on ωB97X-D3(BJ) structures, with a shared spin–orbit shift and, unless the value is vertical, zero-point energy. A member may never have been made. Each ion has the lowest form that any start reached. Other isomers weren't searched for, and may lie lower. Thresholds of attachment aren't checked against measurements."], "members": [{"member": "e⁻ + Sc(OMe)3 → Sc(OMe)2⁻ + OCH3", "ωB97M-V": 4.16, "PBE0-D3(BJ)": 4.08, "r²SCAN-D4": 4.19, "B2GP-PLYP-D3(BJ)": 4.29, "CCSD(T)": 4.2}, {"member": "e⁻ + Y(OMe)3 → Y(OMe)2⁻ + OCH3", "ωB97M-V": 3.95, "PBE0-D3(BJ)": 3.77, "r²SCAN-D4": 3.87, "B2GP-PLYP-D3(BJ)": 3.96, "CCSD(T)": 3.86}, {"member": "e⁻ + La(OMe)3 → La(OMe)2⁻ + OCH3", "ωB97M-V": 4.03, "PBE0-D3(BJ)": 3.83, "r²SCAN-D4": 3.92, "B2GP-PLYP-D3(BJ)": 3.98, "CCSD(T)": 3.86}, {"member": "e⁻ + Ti(OMe)3 → Ti(OMe)2⁻ + OCH3", "note": "In the reference determinant of B2GP-PLYP-D3(BJ), Ti(OMe)2⁻ is a mixture of spins (⟨S²⟩ is 1.08, against 0.75 for a pure doublet), which makes B2GP-PLYP-D3(BJ) less sure.", "ωB97M-V": 3.96, "PBE0-D3(BJ)": 4.05, "r²SCAN-D4": 4.21, "B2GP-PLYP-D3(BJ)": 4.25, "CCSD(T)": 4.26}, {"member": "e⁻ + Zr(OMe)3 → Zr(OMe)2⁻ + OCH3", "ωB97M-V": 4.45, "PBE0-D3(BJ)": 4.46, "r²SCAN-D4": 4.49, "B2GP-PLYP-D3(BJ)": 4.62, "CCSD(T)": 4.54}, {"member": "e⁻ + Hf(OMe)3 → Hf(OMe)2⁻ + OCH3", "ωB97M-V": 4.61, "PBE0-D3(BJ)": 4.58, "r²SCAN-D4": 4.69, "B2GP-PLYP-D3(BJ)": 4.78, "CCSD(T)": 4.68}, {"member": "e⁻ + V(OMe)3 → V(OMe)2⁻ + OCH3", "note": "In the reference determinant of CCSD(T), V(OMe)2⁻ is a mixture of spins (⟨S²⟩ is 2.50, against 2.00 for a pure triplet), which makes CCSD(T) and B2GP-PLYP-D3(BJ) less sure.", "ωB97M-V": 2.96, "PBE0-D3(BJ)": 3.07, "r²SCAN-D4": 3.29, "B2GP-PLYP-D3(BJ)": 3.31, "CCSD(T)": 3.26}, {"member": "e⁻ + Nb(OMe)3 → Nb(OMe)2⁻ + OCH3", "note": "In the reference determinant of B2GP-PLYP-D3(BJ), Nb(OMe)2⁻ is a mixture of spins (⟨S²⟩ is 2.31, against 2.00 for a pure triplet), which makes B2GP-PLYP-D3(BJ) less sure.", "ωB97M-V": 3.59, "PBE0-D3(BJ)": 3.45, "r²SCAN-D4": 3.51, "B2GP-PLYP-D3(BJ)": 3.81, "CCSD(T)": 3.74}, {"member": "e⁻ + Ta(OMe)3 → Ta(OMe)2⁻ + OCH3", "note": "The methods disagree on the spin of Ta(OMe)2⁻: the singlet is lower in r²SCAN-D4, by up to 0.06 eV. The relaxed Ta(OMe)2⁻ is taken as the triplet in every method. In the reference determinant of B2GP-PLYP-D3(BJ), Ta(OMe)2⁻ is a mixture of spins (⟨S²⟩ is 2.19, against 2.00 for a pure triplet), which makes B2GP-PLYP-D3(BJ) less sure.", "ωB97M-V": 4.4, "PBE0-D3(BJ)": 4.28, "r²SCAN-D4": 4.38, "B2GP-PLYP-D3(BJ)": 4.65, "CCSD(T)": 4.5}, {"member": "e⁻ + W(OMe)3 → W(OMe)2⁻ + OCH3", "ωB97M-V": 3.49, "PBE0-D3(BJ)": 3.49, "r²SCAN-D4": 3.71, "B2GP-PLYP-D3(BJ)": 3.79, "CCSD(T)": 3.57}, {"member": "e⁻ + Ru(OMe)3 → Ru(OMe)2⁻ + OCH3", "ωB97M-V": 1.21, "PBE0-D3(BJ)": 1.33, "r²SCAN-D4": 1.54, "B2GP-PLYP-D3(BJ)": 1.41, "CCSD(T)": 1.35}, {"member": "e⁻ + Rh(OMe)3 → Rh(OMe)2⁻ (rearranged) + OCH3", "note": "Rh(OMe)2⁻ has 2 stretched or broken Rh–H bonds (3.27, 3.29 Å). So this value isn't comparable with an intact ion's. ωB97M-V is 0.42 eV from CCSD(T) for this value, so the main value is unsure. CCSD(T) is unsure, since its triples move it by 0.63 eV for this value.", "ωB97M-V": 0.25, "PBE0-D3(BJ)": 0.45, "r²SCAN-D4": 0.85, "B2GP-PLYP-D3(BJ)": 0.69, "CCSD(T)": 0.66}, {"member": "e⁻ + Ir(OMe)3 → Ir(OMe)2⁻ + OCH3", "ωB97M-V": 0.91, "PBE0-D3(BJ)": 1.03, "r²SCAN-D4": 1.25, "B2GP-PLYP-D3(BJ)": 1.21, "CCSD(T)": 1.1}, {"member": "e⁻ + B(OMe)3 → B(OMe)2⁻ + OCH3", "ωB97M-V": 5.25, "PBE0-D3(BJ)": 5.17, "r²SCAN-D4": 5.13, "B2GP-PLYP-D3(BJ)": 5.38, "CCSD(T)": 5.31}, {"member": "e⁻ + Al(OMe)3 → Al(OMe)2⁻ + OCH3", "ωB97M-V": 3.34, "PBE0-D3(BJ)": 3.18, "r²SCAN-D4": 3.25, "B2GP-PLYP-D3(BJ)": 3.52, "CCSD(T)": 3.45}, {"member": "e⁻ + Ga(OMe)3 → Ga(OMe)2⁻ + OCH3", "ωB97M-V": 1.38, "PBE0-D3(BJ)": 1.34, "r²SCAN-D4": 1.31, "B2GP-PLYP-D3(BJ)": 1.62, "CCSD(T)": 1.65}, {"member": "e⁻ + In(OMe)3 → In(OMe)2⁻ + OCH3", "ωB97M-V": 0.21, "PBE0-D3(BJ)": 0.12, "r²SCAN-D4": 0.08, "B2GP-PLYP-D3(BJ)": 0.27, "CCSD(T)": 0.34}, {"member": "e⁻ + Ge(OMe)3 → Ge(OMe)2⁻ + OCH3", "ωB97M-V": 1.19, "PBE0-D3(BJ)": 1.13, "r²SCAN-D4": 1.16, "B2GP-PLYP-D3(BJ)": 1.35, "CCSD(T)": 1.34}, {"member": "e⁻ + Sn(OMe)3 → Sn(OMe)2⁻ + OCH3", "ωB97M-V": 0.46, "PBE0-D3(BJ)": 0.4, "r²SCAN-D4": 0.47, "B2GP-PLYP-D3(BJ)": 0.53, "CCSD(T)": 0.56}, {"member": "e⁻ + P(OMe)3 → P(OMe)2⁻ + OCH3", "ωB97M-V": 3.36, "PBE0-D3(BJ)": 3.22, "r²SCAN-D4": 3.19, "B2GP-PLYP-D3(BJ)": 3.42, "CCSD(T)": 3.42}, {"member": "e⁻ + As(OMe)3 → As(OMe)2⁻ + OCH3", "ωB97M-V": 2.31, "PBE0-D3(BJ)": 2.23, "r²SCAN-D4": 2.23, "B2GP-PLYP-D3(BJ)": 2.44, "CCSD(T)": 2.45}, {"member": "e⁻ + Sb(OMe)3 → Sb(OMe)2⁻ + OCH3", "ωB97M-V": 1.98, "PBE0-D3(BJ)": 1.9, "r²SCAN-D4": 1.93, "B2GP-PLYP-D3(BJ)": 2.13, "CCSD(T)": 2.14}, {"member": "e⁻ + Bi(OMe)3 → Bi(OMe)2⁻ + OCH3", "ωB97M-V": 1.17, "PBE0-D3(BJ)": 1.14, "r²SCAN-D4": 1.19, "B2GP-PLYP-D3(BJ)": 1.34, "CCSD(T)": 1.33}], "agreement": {"margin": 0.05, "all methods": {"on_each_member's_sign": {"agree": 23, "disagree": 0}, "on_each_pair's_order": {"agree": 236, "disagree": 8, "too_close_to_tell": 9}}, "PBE0-D3(BJ) against ωB97M-V": {"on_each_member's_sign": {"agree": 23, "disagree": 0}, "on_each_pair's_order": {"agree": 241, "disagree": 1, "too_close_to_tell": 11}, "mean_difference": -0.04, "mean_absolute_difference_as_percent_of_the_mean_size": 3.5, "mean_absolute_difference_in_changes_between_members_as_percent_of_their_mean_size": 6.5}, "r²SCAN-D4 against ωB97M-V": {"on_each_member's_sign": {"agree": 23, "disagree": 0}, "on_each_pair's_order": {"agree": 236, "disagree": 7, "too_close_to_tell": 10}, "mean_difference": 0.053, "mean_absolute_difference_as_percent_of_the_mean_size": 5.2, "mean_absolute_difference_in_changes_between_members_as_percent_of_their_mean_size": 11.5}, "B2GP-PLYP-D3(BJ) against ωB97M-V": {"on_each_member's_sign": {"agree": 23, "disagree": 0}, "on_each_pair's_order": {"agree": 241, "disagree": 2, "too_close_to_tell": 10}, "mean_difference": 0.18, "mean_absolute_difference_as_percent_of_the_mean_size": 6.8, "mean_absolute_difference_in_changes_between_members_as_percent_of_their_mean_size": 7.0}, "CCSD(T) against ωB97M-V": {"on_each_member's_sign": {"agree": 23, "disagree": 0}, "on_each_pair's_order": {"agree": 242, "disagree": 3, "too_close_to_tell": 8}, "mean_difference": 0.128, "mean_absolute_difference_as_percent_of_the_mean_size": 5.5, "mean_absolute_difference_in_changes_between_members_as_percent_of_their_mean_size": 7.2}}}]}